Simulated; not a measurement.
{"defect": "Ga in place of As (an antisite)", "place": "3.8 Å into the In₀.₅Ga₀.₅As from interface 1, the (001) interface of In₀.₅Ga₀.₅As under InP", "stack": "In₀.₅Ga₀.₅As on InP(001)", "series": ["Ga on the As site of In₀.₅Ga₀.₅As in a stack of In₀.₅Ga₀.₅As on InP(001), by its depth at interface 1, the (001) interface of In₀.₅Ga₀.₅As under InP"], "model": "The clean cell has 192 atoms and is 11.8 × 11.8 Å in the plane. It repeats 19 Å of In₀.₅Ga₀.₅As and 16 Å of InP, with no vacuum. The cell is a coherent (001) superlattice of 19 Å of In₀.₅Ga₀.₅As and 16 Å of InP, with InP's r²SCAN lattice constant in the plane (a = 5.907 Å). The In₀.₅Ga₀.₅As is stretched by 0.3%. An alloy is ordered, so that each site's four neighbours have their sublattice's mean composition, and its band edges differ somewhat from a random one's. Both interfaces have In–As bonds. It was built from the ideal lattices, and r²SCAN relaxed its atoms and its period.", "method": "Plane-wave PAW DFT in our DFT code, with waves that fade out about a cutoff of 510 eV and end at 561, the one k-point (¼, ¼, ¼) and 0.01 eV of Gaussian smearing. The meta-GGA r²SCAN and the screened hybrid HSE06 each relaxed all the atoms, at a fixed lattice. The learned potential PET-MAD, which knows no charge, relaxed 46 starts near this site and proposed 10 forms. Rough neutral single points, and then the relaxed states' orbitals, suggested which charges could be stable with the Fermi level between about -0.3 and 1.1 eV on HSE06's scale below. No charge past ±4 was tried, nor past ±2 in a cell that differs from the clean one only by an O atom or an added H. r²SCAN relaxed the likeliest forms, and some that were built by rule, with the charge +4, +3, +2, +1, 0, −1 or −2. In each charge that it held, it also relaxed any new form among the lowest two that another learned potential found from those forms and 32 or more distortions. That search had two rounds, whose starts and forms are counted together, repeats included. The second had more and other distortions, and handed up to twice as many forms to r²SCAN. HSE06 relaxed the lowest of them and further starts, with the charge +2, +1, 0, −1 or −2. Each charge's lowest state was then solved again, in every functional, with a free spin and a search for lower electronic states. A charge counts only if it stays at the defect. Its periodic images are removed by this study's own solution of Komsa and Pasquarello's model, with a Gaussian charge and a fitted dipole between layers of calculated permittivity, lined up at the far atoms. As a check, HSE06 relaxed each state again in a cell of twice the area, without that search. A layer's band edges are calculated apart, in the same functional on a k-mesh, and lined up by the potential at its inner atoms. They are the bulk material's, and lack a thin layer's confinement, though a monolayer's are those of the lone sheet. A crystal's have r²SCAN's shift from spin–orbit coupling, which nothing else has, and a glass's lie in the tails of its bands. No energy has vibrations or temperature.", "known_errors": "Against 10 measured levels of dangling bonds at Si and SiC under SiO₂, HSE06 was 0.58 eV off on average (28% of the gap). That failed our check, as it did no better between like cases than predicting no change. On Si its +1/0 levels were on average 0.31 eV too low (28%), and its 0/−1 levels 0.13 eV too high (12%). On SiC those of a C adatom over a second-layer C, which may not be the measured centre, were 2.01 eV too high (62%). Against 46 measured levels of main-group defects in bulk crystals, placed in the middle of such stacks' channels, HSE06 gave a value for 43, and was 0.13 eV off on average (7% of the gap). That missed our marks, but beat predicting no change between like cases. Against 24 measured levels of transition metals placed likewise, HSE06 was 0.18 eV off on average (13% of the gap). That passed our check. Against 7 measured valence offsets of heterojunctions, HSE06 was 0.12 eV off on average (23% of their size). That missed our marks, but beat predicting no change between like cases. HSE06's isotropic hyperfine couplings were a median of 22% from 9 measured ones. That missed our marks, but beat predicting no change between like cases. This stack's HSE06 barrier for holes from In₀.₅Ga₀.₅As into InP, as a mean over its interfaces, is 0.11 eV (33%) over the median of 3 laboratories' measurements. A 4×4 k-mesh moved r²SCAN's formation energies of seven defects by up to 0.03 eV (about 1%) in a stack on Si that is 12 Å wide, and a Si vacancy's by 0.18 eV (about 5%) in one of 11 Å. The search for forms had one round unless the method says two, and it can miss a lower one, above all in a glass. After one round, a harder search put some charge over 0.1 eV lower in r²SCAN in 18 of 70 random defects, by 0.55 eV on average (19% of those formation energies) and up to 1.3. After two, a third round did so in 8 of 50 others, by 0.47 eV on average (23% of those formation energies) and up to 1.0. A state with fewer than two unpaired electrons had our DFT code's light search for lower electronic states, and its standard one lowered none of 180 such states. In 139 defects, VASP's r²SCAN levels on the same structures differed by 0.02 eV on average (0.8% of the first layer's HSE06 gap).", "notes": ["At a level outside the gap of In₀.₅Ga₀.₅As, one of the two charges would in time give its carrier to those bands. It stays at the defect here, since this thin cell's gap is wider or its own atoms hold it."], "conventions": "Edges, levels and orbitals count from each functional's own valence edge of In₀.₅Ga₀.₅As, where that layer comes nearest to the defect. A formation energy has the Fermi level there, and exchanges atoms with α-Ga and grey As. A solid element has its r²SCAN structure, with rVV10 for As, a dense k-mesh, and no spin unless it's Cr, Mn, Fe, Co or Ni. A hybrid's energy for a metal is a doubtful zero, as the program often warned there of an unstable state, and its search lowered Co and Ni by 0.1 to 0.3 eV an atom. Atoms keep their numbers in the clean stack. The near atoms' places count from the defect's centre, with z across the layers. Each is at its periodic image nearest that, so a bond may cross the cell's edge. An IAO charge is an atom's charge in our DFT code's intrinsic atomic orbitals. A distortion includes any shift of whole layers against each other, which so small a cell can exaggerate.", "the_site_in_the_clean_stack_in_HSE06": {"atoms": [{"atom": "As88", "bonds_angstrom": ["Ga 2.484", "Ga 2.484", "In 2.625", "In 2.627"], "bond_angles_degrees": [105.0, 107.4, 109.6, 109.7, 110.9, 113.8], "iao_charge": -0.17}]}, "band_edges_eV": {"HSE06": {"In₀.₅Ga₀.₅As": {"valence": 0.0, "conduction": 0.51}, "InP": {"valence": -0.46, "conduction": 0.86}}, "HISS": {"In₀.₅Ga₀.₅As": {"valence": 0.0, "conduction": 0.83}, "InP": {"valence": -0.5, "conduction": 1.2}}, "TASK": {"In₀.₅Ga₀.₅As": {"valence": 0.0, "conduction": 0.82}, "InP": {"valence": -0.47, "conduction": 1.31}}, "r²SCAN": {"In₀.₅Ga₀.₅As": {"valence": 0.0, "conduction": 0.19}, "InP": {"valence": -0.42, "conduction": 0.58}}, "G₀W₀ from HSE06, in the bulk crystal, on HSE06's scale, with no like correction to the defect's levels": {"known_error": "G₀W₀'s edges aren't shown to be better than the hybrids'. It has no vertex terms or vibrations, its gap of Si is 1.41 eV, or 26% over the 1.12 measured at room temperature, and a start from r²SCAN made seven crystals' gaps 6 to 15% narrower.", "In₀.₅Ga₀.₅As": {"valence": -0.54, "conduction": 0.13}, "InP": {"valence": -1.03, "conduction": 0.44}}}, "lowest held charges as the Fermi level rises through the gap of In₀.₅Ga₀.₅As": {"HSE06": ["0", "−1"], "HISS": ["+1", "0", "−1"], "TASK": ["0", "−1", "−2"], "r²SCAN": ["0"]}, "charge_transition_levels": [{"charges": "+2/+1", "eV": {"HSE06": -0.28, "HISS": -0.25, "TASK": -0.44}, "against In₀.₅Ga₀.₅As": {"under the valence edge": ["HSE06", "HISS", "TASK"]}, "in_HSE06": {"both_charges_can_be_the_lowest": true, "from the edges of In₀.₅Ga₀.₅As, eV": {"over_valence": -0.28, "under_conduction": 0.79}, "from the edges of InP, eV": {"over_valence": 0.19, "under_conduction": 1.14}, "at the fixed atoms of charge +2": {"vertical_level_eV": -0.08, "relaxation_energy_eV": 0.2}, "eV in a cell of twice the area": -0.25}}, {"charges": "+1/0", "eV": {"HSE06": -0.04, "HISS": 0.06, "TASK": -0.19, "r²SCAN": -0.17}, "against In₀.₅Ga₀.₅As": {"under the valence edge": ["HSE06", "TASK", "r²SCAN"], "in the gap": ["HISS"]}, "in_HSE06": {"both_charges_can_be_the_lowest": true, "note": "The two charges differ in their bonds, so the distortion and any relaxation energy include that rebonding, which may have a barrier.", "from the edges of In₀.₅Ga₀.₅As, eV": {"over_valence": -0.04, "under_conduction": 0.56}, "from the edges of InP, eV": {"over_valence": 0.42, "under_conduction": 0.9}, "at the fixed atoms of charge +1": {"vertical_level_eV": 0.16, "relaxation_energy_eV": 0.21}, "eV in a cell of twice the area": -0.1}}, {"charges": "0/−1", "eV": {"HSE06": 0.44, "HISS": 0.53, "TASK": 0.32, "r²SCAN": 0.21}, "against In₀.₅Ga₀.₅As": {"in the gap": ["HSE06", "HISS", "TASK"], "over the conduction edge": ["r²SCAN"]}, "in_HSE06": {"both_charges_can_be_the_lowest": true, "mass_weighted_distortion_angstrom_root_u": 4.8, "from the edges of In₀.₅Ga₀.₅As, eV": {"over_valence": 0.44, "under_conduction": 0.08}, "from the edges of InP, eV": {"over_valence": 0.9, "under_conduction": 0.42}, "at the fixed atoms of charge 0": {"vertical_level_eV": 0.71, "relaxation_energy_eV": 0.28}, "at the fixed atoms of charge −1": {"vertical_level_eV": 0.22, "relaxation_energy_eV": 0.22}, "eV in a cell of twice the area": 0.42}}, {"charges": "−1/−2", "eV": {"HSE06": 0.75, "HISS": 0.91, "TASK": 0.72, "r²SCAN": 0.55}, "against In₀.₅Ga₀.₅As": {"over the conduction edge": ["HSE06", "HISS", "r²SCAN"], "in the gap": ["TASK"]}, "in_HSE06": {"both_charges_can_be_the_lowest": true, "from the edges of In₀.₅Ga₀.₅As, eV": {"over_valence": 0.75, "under_conduction": -0.24}, "from the edges of InP, eV": {"over_valence": 1.21, "under_conduction": 0.11}, "at the fixed atoms of charge −1": {"vertical_level_eV": 0.99, "relaxation_energy_eV": 0.24}, "at the fixed atoms of charge −2": {"vertical_level_eV": 0.53, "relaxation_energy_eV": 0.22}, "eV in a cell of twice the area": 0.72}}], "U = E(q+1) + E(q−1) − 2E(q), in eV, by q": {"+1": {"HSE06": 0.23, "HISS": 0.31, "TASK": 0.25}, "0": {"HSE06": 0.48, "HISS": 0.47, "TASK": 0.51, "r²SCAN": 0.38}, "−1": {"HSE06": 0.31, "HISS": 0.38, "TASK": 0.4, "r²SCAN": 0.34}}, "charge_states": [{"charge": "+2", "formation_energy_eV": {"HSE06": 2.57, "HISS": 2.65}, "in_HSE06": {"net_spin_moment_mu_B": 0, "atoms": [{"atom": "Ga193", "bonds_angstrom": {"Ga80": 2.442, "Ga95": 2.568, "In73": 2.997}, "bond_angles_degrees": [102.8, 112.0, 132.2], "iao_charge": 0.05}], "new_bonds_angstrom": {"In73–Ga193": 3.0, "Ga80–Ga193": 2.44, "Ga95–Ga193": 2.57}, "largest_move_of_a_host_atom_angstrom": {"within 5 Å": 0.3, "beyond": 0.13}, "localised_orbitals": [{"eV": -0.06, "spin": "both", "filling": 0.0, "share_on_the_near_atoms": 0.65, "largest_shares": {"Ga193": 0.21, "In73": 0.12, "Ga95": 0.06, "As100": 0.05}}, {"eV": 0.39, "spin": "both", "filling": 0.0, "share_on_the_near_atoms": 0.71, "largest_shares": {"Ga193": 0.26, "In90": 0.18, "As104": 0.06, "As71": 0.04}}], "included_correction_for_periodic_images_eV": 0.1, "near_atoms_angstrom": {"Ga193": [-0.04, 0.0, -0.05], "Ga80": [-1.1, -1.62, -1.55], "Ga95": [-1.01, 1.66, 1.65], "In73": [2.06, 1.61, -1.44], "In90": [2.1, -1.58, 1.72], "As83": [-2.44, 2.95, 0.06], "As68": [-2.5, -0.06, -2.91], "As100": [-2.46, 0.12, 2.95], "As84": [-2.47, -2.96, 0.03], "As71": [0.22, 2.84, -2.83], "As104": [0.29, -3.0, 2.94], "As72": [0.26, -3.08, -2.96], "As103": [0.38, 2.98, 3.1], "As66": [3.43, -0.07, -2.88], "In75": [-4.03, 1.43, -1.4], "In92": [-4.01, -1.47, 1.54], "As82": [3.46, -2.95, 0.0]}}, "change of HSE06's formation energy in a cell of twice the area, eV": 0.09}, {"charge": "+1", "formation_energy_eV": {"HSE06": 2.29, "HISS": 2.4, "r²SCAN": 2.27}, "in_HSE06": {"net_spin_moment_mu_B": 1, "atoms": [{"atom": "Ga193", "bonds_angstrom": {"Ga80": 2.43, "Ga95": 2.528, "In73": 2.72}, "bond_angles_degrees": [107.5, 114.9, 126.8], "iao_charge": -0.07}], "new_bonds_angstrom": {"In73–Ga193": 2.72, "Ga80–Ga193": 2.43, "Ga95–Ga193": 2.53}, "largest_move_of_a_host_atom_angstrom": {"within 5 Å": 0.29, "beyond": 0.09}, "hirshfeld_spins": {"Ga193": 0.22, "In73": 0.15, "Ga95": 0.09, "As66": 0.06}, "hyperfine_couplings_MHz": [{"atom": "In73", "isotope": "In-115", "isotropic": 419.1, "principal_values": [344.0, 348.6, 564.7]}, {"atom": "Ga95", "isotope": "Ga-69", "isotropic": 136.4, "principal_values": [103.6, 106.3, 199.3]}, {"atom": "Ga193", "isotope": "Ga-69", "isotropic": -58.6, "principal_values": [-147.1, -123.8, 95.0]}, {"atom": "As100", "isotope": "As-75", "isotropic": 61.3, "principal_values": [40.4, 42.2, 101.4]}], "localised_orbitals": [{"eV": 0.15, "spin": "down", "filling": 0.0, "share_on_the_near_atoms": 0.69, "largest_shares": {"Ga193": 0.2, "In73": 0.13, "Ga95": 0.09, "As66": 0.05}}, {"eV": 0.56, "spin": "up", "filling": 0.0, "share_on_the_near_atoms": 0.71, "largest_shares": {"Ga193": 0.24, "In90": 0.2, "As104": 0.06, "As82": 0.04}}, {"eV": 0.63, "spin": "down", "filling": 0.0, "share_on_the_near_atoms": 0.71, "largest_shares": {"Ga193": 0.24, "In90": 0.2, "As104": 0.06, "As71": 0.05}}], "included_correction_for_periodic_images_eV": 0.03, "near_atoms_angstrom": {"Ga193": [0.03, 0.04, -0.08], "Ga80": [-1.09, -1.6, -1.49], "Ga95": [-1.05, 1.56, 1.62], "In73": [2.0, 1.46, -1.31], "In90": [2.11, -1.58, 1.71], "As68": [-2.48, -0.05, -2.9], "As83": [-2.44, 2.95, 0.07], "As84": [-2.48, -2.98, 0.03], "As100": [-2.51, 0.11, 3.0], "As71": [0.28, 2.83, -2.82], "As104": [0.29, -2.99, 2.93], "As72": [0.26, -3.06, -2.94], "As103": [0.35, 2.94, 3.06], "In75": [-4.02, 1.44, -1.4], "As66": [3.46, -0.03, -2.9], "In92": [-4.01, -1.48, 1.55], "As82": [3.47, -2.95, -0.02]}}, "change of HSE06's formation energy in a cell of twice the area, eV": 0.12}, {"charge": "0", "formation_energy_eV": {"HSE06": 2.25, "HISS": 2.46, "r²SCAN": 2.1}, "in_HSE06": {"net_spin_moment_mu_B": 0, "atoms": [{"atom": "Ga193", "bonds_angstrom": {"Ga80": 2.416, "Ga95": 2.427, "In73": 2.658, "In90": 2.956}, "bond_angles_degrees": [84.9, 105.9, 109.0, 111.4, 111.9, 125.8], "iao_charge": -0.17}], "new_bonds_angstrom": {"In73–Ga193": 2.66, "Ga80–Ga193": 2.42, "In90–Ga193": 2.96, "Ga95–Ga193": 2.43}, "largest_move_of_a_host_atom_angstrom": {"within 5 Å": 0.33, "beyond": 0.15}, "localised_orbitals": [{"eV": 0.72, "spin": "both", "filling": 0.0, "share_on_the_near_atoms": 0.69, "largest_shares": {"Ga193": 0.21, "In90": 0.17, "As104": 0.06, "As71": 0.06}}], "included_correction_for_periodic_images_eV": 0.0, "near_atoms_angstrom": {"Ga193": [0.0, 0.0, 0.0], "Ga80": [-1.09, -1.57, -1.48], "Ga95": [-1.11, 1.45, 1.59], "In73": [2.02, 1.24, -1.19], "In90": [2.11, -1.41, 1.52], "As68": [-2.48, -0.05, -2.89], "As83": [-2.46, 2.97, 0.11], "As84": [-2.49, -2.97, 0.02], "As71": [0.32, 2.76, -2.73], "As100": [-2.59, 0.12, 3.05], "As104": [0.33, -2.89, 2.84], "As103": [0.29, 2.9, 3.03], "As72": [0.27, -3.05, -2.93], "In75": [-4.01, 1.45, -1.38], "In92": [-4.03, -1.48, 1.55], "As66": [3.51, -0.04, -2.92], "As82": [3.5, -2.95, -0.03]}}, "change of HSE06's formation energy in a cell of twice the area, eV": 0.06}, {"charge": "−1", "formation_energy_eV": {"HSE06": 2.69, "HISS": 2.99, "r²SCAN": 2.32}, "in_HSE06": {"net_spin_moment_mu_B": 1, "atoms": [{"atom": "Ga193", "bonds_angstrom": {"Ga80": 2.409, "Ga95": 2.418, "In73": 2.589, "In90": 2.701}, "bond_angles_degrees": [95.5, 107.6, 109.9, 110.1, 111.0, 119.9], "iao_charge": -0.33}], "new_bonds_angstrom": {"In73–Ga193": 2.59, "Ga80–Ga193": 2.41, "In90–Ga193": 2.7, "Ga95–Ga193": 2.42}, "largest_move_of_a_host_atom_angstrom": {"within 5 Å": 0.18, "beyond": 0.06}, "hirshfeld_spins": {"Ga193": 0.23, "In90": 0.21, "As104": 0.07, "As71": 0.06}, "hyperfine_couplings_MHz": [{"atom": "In90", "isotope": "In-115", "isotropic": 981.4, "principal_values": [880.7, 884.5, 1179.1]}, {"atom": "In73", "isotope": "In-115", "isotropic": 362.3, "principal_values": [335.2, 344.6, 407.0]}, {"atom": "As104", "isotope": "As-75", "isotropic": 101.5, "principal_values": [78.0, 81.1, 145.3]}, {"atom": "Ga193", "isotope": "Ga-69", "isotropic": -9.9, "principal_values": [-85.6, -85.2, 141.1]}], "localised_orbitals": [{"eV": 0.11, "spin": "down", "filling": 1.0, "share_on_the_near_atoms": 0.63, "largest_shares": {"Ga193": 0.15, "In73": 0.09, "Ga95": 0.09, "As100": 0.05}}, {"eV": 0.24, "spin": "up", "filling": 1.0, "share_on_the_near_atoms": 0.67, "largest_shares": {"Ga193": 0.17, "In90": 0.13, "As71": 0.06, "As104": 0.06}}, {"eV": 0.98, "spin": "down", "filling": 0.0, "share_on_the_near_atoms": 0.73, "largest_shares": {"Ga193": 0.21, "In90": 0.18, "As104": 0.06, "In73": 0.05}}], "included_correction_for_periodic_images_eV": 0.02, "near_atoms_angstrom": {"Ga193": [0.15, -0.03, 0.04], "Ga80": [-1.04, -1.52, -1.43], "Ga95": [-1.07, 1.42, 1.54], "In73": [1.93, 1.34, -1.27], "In90": [1.93, -1.42, 1.51], "As68": [-2.46, -0.03, -2.89], "As84": [-2.46, -2.96, 0.04], "As83": [-2.44, 2.98, 0.09], "As100": [-2.55, 0.11, 3.04], "As71": [0.32, 2.86, -2.82], "As103": [0.3, 2.88, 3.02], "As72": [0.27, -3.03, -2.91], "As104": [0.34, -3.0, 2.94], "In75": [-4.01, 1.46, -1.37], "As66": [3.5, 0.0, -2.9], "As82": [3.48, -2.94, 0.03], "In92": [-4.02, -1.48, 1.56]}}, "change of HSE06's formation energy in a cell of twice the area, eV": 0.05}, {"charge": "−2", "formation_energy_eV": {"HSE06": 3.44, "HISS": 3.9, "r²SCAN": 2.87}, "in_HSE06": {"net_spin_moment_mu_B": 0, "atoms": [{"atom": "Ga193", "bonds_angstrom": {"Ga80": 2.393, "Ga95": 2.395, "In90": 2.533, "In73": 2.549}, "bond_angles_degrees": [102.6, 106.2, 108.2, 111.0, 111.5, 116.2], "iao_charge": -0.46}], "new_bonds_angstrom": {"In73–Ga193": 2.55, "Ga80–Ga193": 2.39, "In90–Ga193": 2.53, "Ga95–Ga193": 2.39}, "largest_move_of_a_host_atom_angstrom": {"within 5 Å": 0.13, "beyond": 0.05}, "localised_orbitals": [{"eV": 0.36, "spin": "both", "filling": 1.0, "share_on_the_near_atoms": 0.67, "largest_shares": {"Ga193": 0.17, "In73": 0.12, "Ga95": 0.09, "As66": 0.06}}, {"eV": 0.57, "spin": "both", "filling": 1.0, "share_on_the_near_atoms": 0.71, "largest_shares": {"Ga193": 0.19, "In90": 0.15, "As104": 0.06, "As82": 0.05}}], "included_correction_for_periodic_images_eV": 0.1, "near_atoms_angstrom": {"Ga193": [0.23, -0.07, 0.09], "Ga80": [-1.02, -1.45, -1.42], "Ga95": [-1.05, 1.44, 1.44], "In73": [1.81, 1.38, -1.29], "In90": [1.82, -1.44, 1.5], "As68": [-2.47, -0.01, -2.9], "As84": [-2.43, -2.94, 0.04], "As83": [-2.46, 3.01, 0.07], "As100": [-2.51, 0.11, 3.02], "As71": [0.3, 2.93, -2.87], "As103": [0.3, 2.86, 3.0], "As72": [0.27, -3.01, -2.9], "As104": [0.36, -3.08, 3.01], "In75": [-4.01, 1.47, -1.37], "As66": [3.47, 0.03, -2.87], "In92": [-4.0, -1.48, 1.56], "As82": [3.49, -2.93, 0.09]}}, "change of HSE06's formation energy in a cell of twice the area, eV": 0.02}], "charges_tried_and_not_held": {"r²SCAN": {"+4": "a hole lay in the stack's own filled states, wholly or in part", "+3": "a hole lay in the stack's own filled states, wholly or in part", "+2": "a hole lay in the stack's own filled states, wholly or in part"}}, "agreement_of_the_functionals": {"formation_energies_of_one_sign": "5 of 5"}, "run_times": ["r²SCAN relaxation in our DFT code, 18 runs (192 atoms): 85 to 930 s each on 16 vCPUs (AMD EPYC, Intel Xeon).", "search of the defect's forms with the learned potential PET-MAD, 2 runs (192 atoms): 90 to 152 s each on 16 vCPUs (AMD EPYC).", "r²SCAN single point with a search for lower states in our DFT code, 5 runs (192 atoms): 127 to 372 s each on 32 vCPUs (AMD EPYC).", "r²SCAN rough single points on the proposed forms in our DFT code, 2 runs (192 atoms): 47 to 257 s each on 16 vCPUs (AMD EPYC, Intel Xeon).", "r²SCAN relaxation in our DFT code, 11 runs (192 atoms): 165 to 788 s each on 32 vCPUs (AMD EPYC, Intel Xeon).", "relaxations with a learned potential, and not DFT, 8 runs (192 atoms): 4 to 9 s each on one shared H100.", "HSE06 relaxation in our DFT code, 6 runs (192 atoms): 257 to 975 s each on 32 vCPUs (AMD EPYC, AMD EPYC 9755, Intel Xeon).", "HSE06 single point with a search for lower states in our DFT code (192 atoms): 58 s on one H200.", "HSE06 single point with a search for lower states in our DFT code, 11 runs (192 atoms): 59 to 82 s each on one H100.", "HISS single point with a search for lower states in our DFT code, 6 runs (192 atoms): 75 to 118 s each on one H100.", "TASK single point with a search for lower states in our DFT code, 5 runs (192 atoms): 16 to 26 s each on one H100.", "TASK single point with a search for lower states in our DFT code (192 atoms): 143 s on 32 vCPUs (AMD EPYC).", "HSE06 relaxation in our DFT code, 6 runs (384 atoms): 57 to 179 s each on one H100."]}